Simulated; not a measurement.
{"formula": "Y6Ge2AsSe3", "space_group": "C2/m", "property": "Bader charges", "method": {"name": "r²SCAN+rVV10, with Bader's analysis of the density", "program": "our DFT code", "known_error": "In our tests on over 100 crystals, our DFT code's and VASP's mean charges of an element differed by 0.01 e in the median, and by about 0.3 e at most, in perchlorates, where our DFT code's match a calculation with all the electrons."}, "notes": ["A Bader charge is not an oxidation state: in a salt it's usually smaller, and in an alloy it also counts how the atoms share the space.", "Our own script averages the atoms' charges, and gives any maximum of the density on a bond between two like atoms of a non-metal or metalloid to those atoms.", "Electrons between the atoms, as in an electride, count as an atom's unless the density has a maximum there."], "values": {"mean_charges_e": {"Y": 1.77, "Ge": -2.1, "As": -1.91, "Se": -1.5}, "mean_basin_volumes_Å3": {"Y": 15.9, "Ge": 33.9, "As": 33.1, "Se": 32.8}}, "structure": {"cell": {"a": 17.941, "b": 4.106, "c": 8.229, "beta": 103.36}, "sites": [["Y", "4i", 0.1648, 0, 0.0928], ["Y", "4i", 0.1698, 0, 0.5757], ["Y", "4i", 0.4954, 0, 0.7549], ["Ge", "4i", 0.3337, 0, 0.6678], ["As", "2a", 0, 0, 0], ["Se", "2c", 0, 0, 0.5], ["Se", "4i", 0.3348, 0, 0.1661]], "relaxed_in": "r²SCAN+rVV10", "starting_structure": "a calculated one from the Alexandria database"}, "ground_state": {"method": "r²SCAN+rVV10", "program": "our DFT code", "energy_above_hull_meV_per_atom": 0, "magnetic_order": "none"}, "run_times": {"this_property": ["Our DFT code, r²SCAN+rVV10 single point with Bader charges (12 atoms, 288 k-points): 28 s on 16 vCPUs (AMD EPYC)."]}}